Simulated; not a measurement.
{"fragment": "cyclo[CH2CH2CH2CHCHCH]", "formula": "C6H9", "face": "Ru(10-15)", "about": "Part of a network of reactions for the thermal atomic layer deposition of Ru on itself. The slab was cut from the crystal at rev-vdW-DF2's lattice (a = 2.711, c = 4.276 Å), and is 7.2 Å thick, with its lowest 50% of atoms held. It has narrow (0001) terraces, between steps of both close-packed sorts. In rev-vdW-DF2's tests of this slab with Cl, CO and an adatom, a finer k-mesh than the energies' moved an energy of adsorption by up to 0.01 eV (0.6%), a wider cell (where the site was the same) by 0.01 eV (0.6%), and more held layers by 0.13 eV (7.0%), where the percentages are of those energies' mean size.", "method": "Plane-wave PAW DFT. rev-vdW-DF2 made the structures and vibrations, from starts that learned potentials proposed, and r²SCAN+rVV10, optB88-vdW and RPBE are single points on those structures. optB88-vdW is close kin to rev-vdW-DF2, so their agreement shows little, and RPBE has no dispersion, so it binds large fragments too weakly. A star marks what is adsorbed. Each fragment is alone in its cell on a clean face, where a film that grows is crowded and rough. Energies are electronic, with no zero-point energy unless they say so. The slab is Ru80, with its lowest 40 atoms held, in a cell of 1.35 nm² by 25 Å, with a dipole correction. Its k-mesh is 2×2 shifted for structures and 3×3 for energies, which are extrapolated from a Gaussian smearing of 0.2 eV. Each energy had a search for lower electronic states. rev-vdW-DF2's also tested for a magnet, and the other methods have spin only where it found one. Free molecules and solids were relaxed in rev-vdW-DF2 too, in cells and meshes of their own, and each method has one cutoff for them and the slab. Atoms count as bonded within 1.22 times the sum of their covalent radii plus 0.1 Å, and hollows of different stacking aren't told apart. Wavenumbers are with the slab held still, so by the reduced mass the stretch of a bond to one of its atoms is too low, by up to about half where that atom is much the lighter.", "search": "The learned potential PET-MAD relaxed 112 starts, which were made by docking it at random sites. It then tried 96 changes to the lowest. Another learned potential relaxed 144 more starts. DFT relaxed 5 of the proposed structures.", "known_errors": ["Against 9 binding energies of H, O and small molecules on Ru, Rh and Ir, derived from measurements, the mean absolute error was 0.33 eV (29% of the mean size) in rev-vdW-DF2, 0.49 (43%) in r²SCAN+rVV10, 0.33 (29%) in optB88-vdW and 0.29 (25%) in RPBE. In rev-vdW-DF2, all of them were too strong. RPBE's error is mostly that of NH₃ and two alkanes, which it binds too weakly or not at all. In rev-vdW-DF2, 7 differences between them of over 0.2 eV (0.61 on average) were 25% off, and 100% had the right sign. So rev-vdW-DF2 missed our pass mark (0.2 eV and 25%, with differences under 50% off and 85% right in sign). Trends between faces are barely tested. No measured case had a halogen, a precursor or a large ligand, or was on Mo or a compound.", "A random 75 early fragments were searched again, about three times as hard and from another seed. In rev-vdW-DF2 that found a state over 0.1 eV lower (3% of a mean formation energy) in 6 of them, by at most 0.8 eV. The larger ones among them had had about 50 to 65 starts on PET-MAD, where later ones have 112."], "first_starts_that_became_something_else_on_PET-MAD": {"cyclo[CCHCH2CH2CH2CH]* + H*": 3, "cyclo[CCH2CH2CH2CHCH]* + H*": 1, "[CH]1[CH]2[CH2][CH2][CH2][CH]12*": 1}, "formation_energy_eV": {"reaction": "6 CH4(g) → cyclo[CH2CH2CH2CHCHCH]* + 7.5 H2(g)", "rev-vdW-DF2": 3.34, "r²SCAN+rVV10": 3.76, "optB88-vdW": 3.32, "RPBE": 5.44, "range": "2.12 eV, 53% of their mean size (0.44 eV without RPBE)", "signs": "agree"}, "in_rev-vdW-DF2": {"bonded": "C to 2 Ru; C to 1 Ru (×2)", "bonds_to_the_slab_Å": {"C1–Ru(s)": [2.45, 2.46], "C3–Ru(s)": [2.14], "C14–Ru(s)": [2.14]}, "own_bonds_Å": {"C1–C3": 1.45, "C3–C5": 1.52, "C5–C8": 1.53, "C8–C11": 1.53, "C1–C14": 1.45, "C11–C14": 1.52}, "bader_charge_e": -0.26, "bader_charges_e": {"C1": -0.14, "C3": -0.14, "C5": 0.05, "C8": 0.03, "C11": 0.05, "C14": -0.14}, "work_function_eV": {"clean": 4.87, "with_it": 4.4}, "d_band_centre_of_the_bonded_atoms_when_clean_eV": -1.32, "largest_move_of_a_slab_atom_Å": 0.08, "wavenumbers_cm-1": "61 69 100 162 192 282 291 376 449 496 516 651 773 781 804 815 884 889 899 987 1021 1050 1064 1107 1117 1185 1235 1266 1300 1301 1325 1350 1372 1388 1414 1419 2707 2874 2879 2944 2946 2966 2967 2969 3057", "poses_and_their_eV_above_it_on_the_structures_mesh": [["C to 2 Ru; C to 1 Ru (×2)", 0.0], ["C to 1 Ru; C to 2 Ru (×2)", 0.04], ["C to 1 Ru; C to 2 Ru (×2)", 0.05], ["C to 1 Ru; C to 2 Ru (×2)", 0.15], ["C to 1 Ru; C to 2 Ru (×2)", 0.27]], "structure_Å": "C1 0.00 0.00 1.95; H2 1.07 0.10 2.15; C3 -0.81 1.20 2.00; H4 -0.29 2.07 2.42; C5 -2.26 1.06 2.45; H6 -2.27 1.17 3.56; H7 -2.87 1.89 2.06; C8 -2.89 -0.28 2.08; H9 -3.07 -0.28 0.98; H10 -3.88 -0.37 2.56; C11 -2.02 -1.48 2.43; H12 -2.01 -1.61 3.54; H13 -2.46 -2.40 2.02; C14 -0.57 -1.33 2.00; H15 0.10 -2.09 2.41; Ru(s) -0.33 1.34 -0.08; Ru(s) -0.04 -1.37 -0.08"}, "run_times": ["a search for a fragment's poses with the learned potential PET-MAD (95 atoms): 1,076 s on 16 vCPUs (Intel Xeon).", "relaxations with a learned potential, and not DFT (95 atoms): 28 s on one shared H100.", "rev-vdW-DF2 relaxation of a slab, 6 runs (80 to 95 atoms): 45 to 661 s each on 16 vCPUs (AMD EPYC, Intel Xeon).", "rev-vdW-DF2 single point on a slab, with a search for lower electronic states, 4 runs (80 to 95 atoms): 31 to 555 s each on 16 vCPUs (AMD EPYC).", "r²SCAN+rVV10 single point on a slab, with a search for lower electronic states, 2 runs (80 to 95 atoms): 170 to 298 s each on 16 vCPUs (AMD EPYC).", "optB88-vdW single point on a slab, with a search for lower electronic states, 2 runs (80 to 95 atoms): 45 to 160 s each on 16 vCPUs (AMD EPYC, Intel Xeon).", "RPBE single point on a slab, with a search for lower electronic states, 2 runs (80 to 95 atoms): 39 to 83 s each on 16 vCPUs (AMD EPYC, Intel Xeon).", "rev-vdW-DF2 force constants of an adsorbate by finite differences in the DFT code, 3 runs (95 atoms): 700 to 1,032 s each on 16 vCPUs (AMD EPYC, Intel Xeon)."]}